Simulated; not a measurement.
{"series": "Exchange of X in AsX3 with H2O, in the gas", "what_changes": "the ligand X", "about": "These values are gathered from the members' own records, and the series may have further members that aren't given here. A pair of members is compared in the methods that have both. The methods disagree on it if two put it in opposite orders, each by more than any stated margin, and it's otherwise too close to tell if one is within that margin. Signs are counted likewise. A percentage is null where the mean size is within the margin. Agreement between methods doesn't show that they're right.", "quantities": [{"quantity": "the reaction's enthalpy at 298 K, in kJ/mol", "methods_and_checks": ["Single points, in Gaussian bases, on PBE0-D3(BJ) structures, with shared vibrational and spin–orbit terms. CCSD(T) is in a triple-zeta basis, with MP2's correction to quadruple zeta. A member may never have been made. The check that follows covers only the members that are marked as within it. On 30 measured exchange enthalpies (nearly all the mean, per ligand, of replacing all of a centre's halides, methyls or hydrides with HF or water), ωB97M-V is off by a mean of 5 kJ/mol (11%), and passes the marks that were set beforehand."], "members": [{"member": "AsH3 (X = H)", "ωB97M-V": 46.6, "PBE0-D3(BJ)": 52.1, "r²SCAN-D4": 44.7, "ωB97M(2)": 46.2, "CCSD(T)": 51.1}, {"member": "AsMe3 (X = Me)", "ωB97M-V": -27.1, "PBE0-D3(BJ)": -21.7, "r²SCAN-D4": -31.3, "ωB97M(2)": -27.3, "CCSD(T)": -21.4}, {"member": "AsEt3 (X = Et)", "ωB97M-V": -25.4, "PBE0-D3(BJ)": -19.8, "r²SCAN-D4": -29.6, "ωB97M(2)": -24.9, "CCSD(T)": -17.7}, {"member": "AsF3 (X = F)", "ωB97M-V": 18.0, "PBE0-D3(BJ)": 15.8, "r²SCAN-D4": 20.3, "ωB97M(2)": 17.0, "CCSD(T)": 13.4}, {"member": "AsCl3 (X = Cl)", "ωB97M-V": 12.6, "PBE0-D3(BJ)": 20.0, "r²SCAN-D4": 15.5, "ωB97M(2)": 10.6, "CCSD(T)": 13.7}, {"member": "AsBr3 (X = Br)", "ωB97M-V": 26.1, "PBE0-D3(BJ)": 37.0, "r²SCAN-D4": 30.6, "ωB97M(2)": 27.2, "CCSD(T)": 30.5}, {"member": "AsI3 (X = I)", "ωB97M-V": 42.6, "PBE0-D3(BJ)": 56.3, "r²SCAN-D4": 47.0, "ωB97M(2)": 46.8, "CCSD(T)": 52.2}, {"member": "As(NMe2)3 (X = NMe2, dimethylamido)", "ωB97M-V": -18.7, "PBE0-D3(BJ)": -15.2, "r²SCAN-D4": -21.4, "ωB97M(2)": -17.0, "CCSD(T)": -12.7}, {"member": "As(NEt2)3 (X = NEt2, diethylamido)", "ωB97M-V": -24.1, "PBE0-D3(BJ)": -21.6, "r²SCAN-D4": -30.0, "ωB97M(2)": -23.9, "CCSD(T)": -18.6}, {"member": "As(OMe)3 (X = OMe, methoxo)", "ωB97M-V": -0.8, "PBE0-D3(BJ)": -1.0, "r²SCAN-D4": 0.0, "ωB97M(2)": 1.4, "CCSD(T)": 3.0}, {"member": "As(OEt)3 (X = OEt, ethoxo)", "ωB97M-V": 1.0, "PBE0-D3(BJ)": 0.9, "r²SCAN-D4": 1.6, "ωB97M(2)": 3.5, "CCSD(T)": 5.6}, {"member": "As(OiPr)3 (X = OiPr, isopropoxo)", "ωB97M-V": 4.0, "PBE0-D3(BJ)": 3.3, "r²SCAN-D4": 3.2, "ωB97M(2)": 6.6, "CCSD(T)": 8.8}, {"member": "As(OtBu)3 (X = OtBu, tert-butoxo)", "ωB97M-V": -0.7, "PBE0-D3(BJ)": -3.3, "r²SCAN-D4": -4.6, "ωB97M(2)": 0.0, "CCSD(T)": 2.6}], "agreement": {"margin": 4.0, "all methods": {"on_each_member's_sign": {"agree": 9, "disagree": 0, "too_close_to_tell": 4}, "on_each_pair's_order": {"agree": 67, "disagree": 1, "too_close_to_tell": 10}}, "PBE0-D3(BJ) against ωB97M-V": {"on_each_member's_sign": {"agree": 9, "disagree": 0, "too_close_to_tell": 4}, "on_each_pair's_order": {"agree": 69, "disagree": 1, "too_close_to_tell": 8}, "mean_difference": 3.75, "mean_absolute_difference_as_percent_of_the_mean_size": 24.3, "mean_absolute_difference_in_changes_between_members_as_percent_of_their_mean_size": 20.2}, "r²SCAN-D4 against ωB97M-V": {"on_each_member's_sign": {"agree": 9, "disagree": 0, "too_close_to_tell": 4}, "on_each_pair's_order": {"agree": 69, "disagree": 0, "too_close_to_tell": 9}, "mean_difference": -0.623, "mean_absolute_difference_as_percent_of_the_mean_size": 15.8, "mean_absolute_difference_in_changes_between_members_as_percent_of_their_mean_size": 14.4}, "ωB97M(2) against ωB97M-V": {"on_each_member's_sign": {"agree": 9, "disagree": 0, "too_close_to_tell": 4}, "on_each_pair's_order": {"agree": 69, "disagree": 0, "too_close_to_tell": 9}, "mean_difference": 0.931, "mean_absolute_difference_as_percent_of_the_mean_size": 7.8, "mean_absolute_difference_in_changes_between_members_as_percent_of_their_mean_size": 6.9}, "CCSD(T) against ωB97M-V": {"on_each_member's_sign": {"agree": 9, "disagree": 0, "too_close_to_tell": 4}, "on_each_pair's_order": {"agree": 69, "disagree": 0, "too_close_to_tell": 9}, "mean_difference": 4.34, "mean_absolute_difference_as_percent_of_the_mean_size": 26.5, "mean_absolute_difference_in_changes_between_members_as_percent_of_their_mean_size": 12.2}}}, {"quantity": "the saddle point's enthalpy over the separate reactants at 298 K, in kJ/mol", "methods_and_checks": ["Single points, in Gaussian bases, on PBE0-D3(BJ) structures, with shared vibrational and spin–orbit terms. CCSD(T) is in a triple-zeta basis, with MP2's correction to quadruple zeta. A member may never have been made. The check that follows covers only the members that are marked as within it. A check on 9 measured activation energies (of β-hydride elimination from alkyls of B, Al and Ga, and of the decay of SiH4, Si2H6 and GeH4) missed its marks, as only 5 gave a saddle in PBE0. With ωB97M-V added for such saddles, 9 of the same cases give one, and ωB97M-V is off by a mean of 10 kJ/mol (6.3%), and most on Si2H6, whose saddle lies under its products. Its changes between like molecules are 83% off, and too few are clear for a verdict. Any complex of the two reactants isn't calculated here. Where a Lewis acid meets a base such as NH3 or H2O, the barrier from their complex can be higher by 100 kJ/mol or more."], "members": [{"member": "AsH3 (X = H)", "ωB97M-V": 244.7, "PBE0-D3(BJ)": 232.7, "r²SCAN-D4": 227.1, "ωB97M(2)": 252.2, "CCSD(T)": 259.1}, {"member": "AsMe3 (X = Me)", "ωB97M-V": 249.5, "PBE0-D3(BJ)": 239.5, "r²SCAN-D4": 228.5, "ωB97M(2)": 257.6, "CCSD(T)": 261.7}, {"member": "AsEt3 (X = Et)", "ωB97M-V": 259.7, "PBE0-D3(BJ)": 248.3, "r²SCAN-D4": 234.3, "ωB97M(2)": 266.0, "CCSD(T)": 271.5}, {"member": "AsF3 (X = F)", "ωB97M-V": 71.3, "PBE0-D3(BJ)": 66.1, "r²SCAN-D4": 60.3, "ωB97M(2)": 77.3, "CCSD(T)": 81.5}, {"member": "AsCl3 (X = Cl)", "ωB97M-V": 61.8, "PBE0-D3(BJ)": 55.0, "r²SCAN-D4": 47.7, "ωB97M(2)": 65.6, "CCSD(T)": 70.6}, {"member": "AsBr3 (X = Br)", "ωB97M-V": 60.6, "PBE0-D3(BJ)": 55.1, "r²SCAN-D4": 46.9, "ωB97M(2)": 62.9, "CCSD(T)": 67.2}, {"member": "AsI3 (X = I)", "ωB97M-V": 72.9, "PBE0-D3(BJ)": 68.5, "r²SCAN-D4": 59.1, "ωB97M(2)": 75.2, "CCSD(T)": 81.3}, {"member": "As(NMe2)3 (X = NMe2, dimethylamido)", "ωB97M-V": 72.1, "PBE0-D3(BJ)": 66.5, "r²SCAN-D4": 56.1, "ωB97M(2)": 72.9, "CCSD(T)": 76.0}, {"member": "As(NEt2)3 (X = NEt2, diethylamido)", "ωB97M-V": 68.0, "PBE0-D3(BJ)": 63.0, "r²SCAN-D4": 51.2, "ωB97M(2)": 69.1}, {"member": "As(OMe)3 (X = OMe, methoxo)", "ωB97M-V": 96.6, "PBE0-D3(BJ)": 91.8, "r²SCAN-D4": 82.8, "ωB97M(2)": 100.2, "CCSD(T)": 104.3}, {"member": "As(OEt)3 (X = OEt, ethoxo)", "note": "PBE0-D3(BJ) gave no saddle here that could be followed down to both sides, so for this barrier the structures and vibrations of the saddle and the reactants are ωB97M-V's.", "ωB97M-V": 95.2, "PBE0-D3(BJ)": 90.8, "r²SCAN-D4": 83.0, "ωB97M(2)": 99.9, "CCSD(T)": 103.3}, {"member": "As(OiPr)3 (X = OiPr, isopropoxo)", "ωB97M-V": 95.0, "PBE0-D3(BJ)": 87.3, "r²SCAN-D4": 80.0, "ωB97M(2)": 99.8, "CCSD(T)": 103.1}], "agreement": {"margin": 4.0, "all methods": {"on_each_member's_sign": {"agree": 12, "disagree": 0}, "on_each_pair's_order": {"agree": 55, "disagree": 0, "too_close_to_tell": 11}}, "PBE0-D3(BJ) against ωB97M-V": {"on_each_member's_sign": {"agree": 12, "disagree": 0}, "on_each_pair's_order": {"agree": 57, "disagree": 0, "too_close_to_tell": 9}, "mean_difference": -6.9, "mean_absolute_difference_as_percent_of_the_mean_size": 5.7, "mean_absolute_difference_in_changes_between_members_as_percent_of_their_mean_size": 3.8}, "r²SCAN-D4 against ωB97M-V": {"on_each_member's_sign": {"agree": 12, "disagree": 0}, "on_each_pair's_order": {"agree": 56, "disagree": 0, "too_close_to_tell": 10}, "mean_difference": -15.9, "mean_absolute_difference_as_percent_of_the_mean_size": 13.2, "mean_absolute_difference_in_changes_between_members_as_percent_of_their_mean_size": 5.4}, "ωB97M(2) against ωB97M-V": {"on_each_member's_sign": {"agree": 12, "disagree": 0}, "on_each_pair's_order": {"agree": 56, "disagree": 0, "too_close_to_tell": 10}, "mean_difference": 4.28, "mean_absolute_difference_as_percent_of_the_mean_size": 3.5, "mean_absolute_difference_in_changes_between_members_as_percent_of_their_mean_size": 3.5}, "CCSD(T) against ωB97M-V": {"on_each_member's_sign": {"agree": 11, "disagree": 0}, "on_each_pair's_order": {"agree": 47, "disagree": 0, "too_close_to_tell": 8}, "mean_difference": 9.11, "mean_absolute_difference_as_percent_of_the_mean_size": 7.3, "mean_absolute_difference_in_changes_between_members_as_percent_of_their_mean_size": 3.9}}}]}